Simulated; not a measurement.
{"step": "RhCl3* + SiI3* → RhCl2* + SiClI3*", "face": "MnP-type RhSi(011)", "about": "Part of a network of reactions for the thermal atomic layer deposition of RhSi on itself. The slab was cut from the crystal at rev-vdW-DF2's lattice (a = 5.570, b = 3.107, c = 6.393 Å), and is 7.0 Å thick, with its lowest 50% of atoms held and Si outermost. In rev-vdW-DF2 it had the lowest surface energy of 38 endings of 9 low-index faces that aren't polar, each in its smallest cell, at chemical potentials midway between those of the film's equilibria with its two neighbouring solids. In rev-vdW-DF2's tests of this slab with Cl, CO and an adatom, a finer k-mesh than the energies' moved an energy of adsorption by up to 0.02 eV (1.2%), and more held layers by 0.05 eV (3.8%), where the percentages are of those energies' mean size. The film is taken to be this form of the crystal, though it may grow in another, or be amorphous.", "method": "Plane-wave PAW DFT in our DFT code. rev-vdW-DF2 made the structures and vibrations, from starts that learned potentials proposed, and r²SCAN+rVV10, optB88-vdW and RPBE are single points on those structures. optB88-vdW is close kin to rev-vdW-DF2, so their agreement shows little, and RPBE has no dispersion, so it binds large fragments too weakly. A star marks what is adsorbed. Each fragment is alone in its cell on a clean face, where a film that grows is crowded and rough. Energies are electronic, with no zero-point energy unless they say so. The slab is Rh48Si48, with its lowest 48 atoms held, in a cell of 1.58 nm² by 25 Å, with a dipole correction. Its k-mesh is 2×2 shifted for structures and 2×2 shifted for energies, which are extrapolated from a Gaussian smearing of 0.2 eV. Each energy had a search for lower electronic states. rev-vdW-DF2's also tested for a magnet, and the other methods have spin only where it found one. Wavenumbers are with the slab held still, so by the reduced mass the stretch of a bond to one of its atoms is too low, by up to about half where that atom is much the lighter. Reactants and products are each at their lowest found, and apart, from runs that aren't among those timed here. For a metal complex that any cycle doses, a whole silane, H2, O2, O3 and N2O, that is only among the forms in which it lands from the gas. Atoms count as bonded within 1.22 times the sum of their covalent radii plus 0.1 Å, and hollows of different stacking aren't told apart.", "search": "The learned potential PET-MAD began 36 scans and 80 guesses with the bonds half made, and refined the lowest, which it also tried at 24 other places. Another learned potential climbed from 32 copies of the lowest tops. DFT tried 3 of the lowest paths, and a lower one may exist. Moves between sites and conformers are taken to be faster than the step. One calculator jumped between all these structures, which is the likely cause of any warning on its trajectory's energy.", "known_errors": ["Against 15 barriers of small molecules on Ru, Rh, Ir and NiAl, derived from measurements (three are those of functionals that match molecular beams, one of them RPBE), the mean absolute error was 0.41 eV (46% of the mean size) in rev-vdW-DF2, 0.50 (55%) in r²SCAN+rVV10, 0.35 (39%) in optB88-vdW and 0.16 (18%) in RPBE. On average rev-vdW-DF2 put the 7 from the gas 0.56 eV (77%) too low, the 5 splittings on the surface 0.29 eV (31%) too low and the 3 recombinations 0.28 eV (22%) too high. In rev-vdW-DF2, 29 differences between them of over 0.2 eV (0.87 on average) were 58% off, and 86% had the right sign. So rev-vdW-DF2 missed our pass mark (0.2 eV and 25%, with differences under 50% off and 85% right in sign). RPBE met it. Trends between faces are barely tested. No measured case had a halogen, a precursor or a large ligand, or was on Mo or a silicide.", "In all 26 whole reactions that were checked against tabulated enthalpies (of metal halides, carbonyls and RuO₄), all four methods put the way from the gaseous precursor to the film too far uphill, by a mean 1.6 to 1.9 eV a molecule (47% to 57% of the mean size). Their spread doesn't show this error, and how it's shared among the steps is unknown.", "A random 162 steps were searched again on PET-MAD alone, about three times as hard and from another seed. In rev-vdW-DF2 its top was over 0.1 eV lower (about 14% of a typical barrier) in 24, and that much higher in 11. Only 10 of the lower ones were converged saddles that lead to the products, and those were at most 0.5 eV lower.", "As a test of the program alone, VASP made r²SCAN+rVV10 single points on the same structures for 1099 steps of smaller fragments without spin. Its barriers differed from our DFT code's by a mean 0.004 eV (0.6% of their mean size), and by at most 0.03."], "outcome": "On the lowest proposed path DFT couldn't converge this step's saddle, so the barrier is only an estimate, which may be too high or too low. The top is no stationary point: DFT relaxed it with its reacting coordinates held where PET-MAD's path was highest, and with springs on any other bond within the adsorbate that was about to part. ", "in_rev-vdW-DF2": {"apart": {"RhCl3*": "Rh to 2 Rh and 2 Si; Cl to 1 Rh (×2); Cl to 1 Si", "RhCl2*": "Rh to 4 Rh and 2 Si; Cl to 1 Rh (×2)", "SiClI3*": "I to 1 Rh (×2)"}, "at_the_top": {"bonds_to_the_slab_Å": {"Rh1–Si(s)": [2.34, 2.43], "Rh1–Rh(s)": [2.64, 2.82, 2.86, 3.1], "Cl2–Rh(s)": [2.67], "Cl3–Si(s)": [2.22], "Cl4–Si(s)": [2.17], "I5–Rh(s)": [2.78, 3.2], "Si6–Si(s)": [2.37], "I7–Si(s)": [2.88]}, "own_bonds_Å": {"Rh1–Cl2": 2.52, "Rh1–Cl3": 2.7, "Rh1–Cl4": 2.7, "I5–Si6": 2.86, "Si6–I7": 2.62, "Si6–I8": 2.46}, "bader_charge_e": -2.02, "bader_charges_e": {"Rh1": -0.13, "Cl2": -0.51, "Cl3": -0.64, "Cl4": -0.65, "I5": -0.22, "Si6": 0.79, "I7": -0.29, "I8": -0.37}, "work_function_eV": {"clean": 4.84, "with_it": 5.01}, "d_band_centre_of_the_bonded_atoms_when_clean_eV": -2.06, "largest_move_of_a_slab_atom_Å": 0.4, "wavenumbers_cm-1": "129i 20 28 35 46 55 57 65 71 73 81 95 98 106 108 126 130 136 184 193 249 277 289 404"}}, "notes": ["SiI3* has no energy, as it relaxed to SiI2* + I*.", "SiClI3* is taken as it lands from the gas, with no full bond from its Si to the slab. A form with one may be much lower, and may be the one in which it lands on another face.", "Another path has a saddle in rev-vdW-DF2, at +0.53 eV from this top."], "run_times": ["a search for a fragment's poses with the learned potential PET-MAD (100 atoms): 780 s on 16 vCPUs (AMD EPYC).", "a search for a step's saddles with the learned potential PET-MAD (104 atoms): 3,741 s on 16 vCPUs (AMD EPYC).", "rev-vdW-DF2 search for a saddle and its ends in our DFT code, with the learned potential PET-MAD choosing the steps, 2 runs (104 atoms): 976 to 2,462 s each on 16 vCPUs (Intel Xeon).", "rev-vdW-DF2 relaxation of a slab in our DFT code (96 atoms): 34 s on 16 vCPUs (AMD EPYC).", "rev-vdW-DF2 single point on a slab in our DFT code, with a search for lower electronic states, 3 runs (96 to 104 atoms): 30 to 1,000 s each on 16 vCPUs (AMD EPYC, Intel Xeon).", "r²SCAN+rVV10 single point on a slab in our DFT code, with a search for lower electronic states, 2 runs (96 to 104 atoms): 138 to 573 s each on 16 vCPUs (AMD EPYC, Intel Xeon).", "optB88-vdW single point on a slab in our DFT code, with a search for lower electronic states, 2 runs (96 to 104 atoms): 26 to 102 s each on 16 vCPUs (AMD EPYC, Intel Xeon).", "RPBE single point on a slab in our DFT code, with a search for lower electronic states, 2 runs (96 to 104 atoms): 19 to 32 s each on 16 vCPUs (AMD EPYC).", "searches for saddles and their ends with a learned potential, and not DFT (104 atoms): 27 s on one shared H100.", "rev-vdW-DF2 force constants of an adsorbate by finite differences in our DFT code, 2 runs (104 atoms): 410 to 567 s each on 16 vCPUs (AMD EPYC)."]}